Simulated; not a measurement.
{"formula": "CrN", "space_group": "P6_3/mmc", "property": "magnetic ground state among collinear orders", "method": {"name": "r²SCAN", "program": "dft", "known_error": "On metals of V to Ni other than oxides and halides in our tests, it told rightly whether a magnet has a net moment or is an antiferromagnet in 82 of 96, made strong magnets' net moments 14% too large on average, and gave moments to 13 of 22 that have no magnetic order. Its competing phases and elements may have used one too. Put on one zero, their energies agreed within 0.13 meV per atom in nine of ten, but about one magnetic run in fifty ended in another state."}, "notes": ["The moments are spins alone, and a site's is that within a sphere whose radius is about 0.4 of its atom's shortest bond.", "A label such as Cr1 counts that element's sites, in the structure's order.", "r²SCAN can give a metal moments that are too large, or that the real one lacks, and can choose the wrong order."], "caution": "Some of these results are doubtful; see the notes after them.", "values": {"magnetic_order": "antiferromagnetic", "kind_of_order_is_decided_in_this_method": true, "net_moment_μB_per_formula_unit": 0.0, "site_moments_μB": {"Cr1": [2.19, -2.19], "Cr2": [1.98, -1.98]}, "list_of_orders": [{"order": "the ground state's order (spins opposed in all of the Cr1–Cr2 pairs at 2.55 Å, 2/3 of the Cr1–Cr1 pairs at 2.82 Å and 1/3 of the Cr1–Cr2 pairs at 3.80 Å)", "energy_meV_per_magnetic_atom": -312}, {"order": "spins opposed in half of the Cr1–Cr2 pairs at 2.55 Å, 2/3 of the Cr1–Cr1 pairs at 2.82 Å and half of the Cr1–Cr2 pairs at 3.80 Å", "energy_meV_per_magnetic_atom": -246}, {"order": "spins opposed in none of the Cr1–Cr2 pairs at 2.55 Å, 2/3 of the Cr1–Cr1 pairs at 2.82 Å and 2/3 of the Cr1–Cr2 pairs at 3.80 Å", "energy_meV_per_magnetic_atom": -188}, {"order": "parallel spins", "energy_meV_per_magnetic_atom": 0}]}, "structure": {"cell": {"a": 2.819, "c": 10.211}, "sites": [["Cr", "2a", 0, 0, 0], ["Cr", "2b", 0, 0, 0.25], ["N", "4f", "1/3", "2/3", 0.1231]], "relaxed_in": "r²SCAN", "starting_structure": "a guess, made by putting other elements into another crystal's structure, and relaxing or resizing it with learned potentials"}, "ground_state": {"method": "r²SCAN", "program": "dft", "energy_above_hull_meV_per_atom": 223}, "notes_on_the_results": {"notes": ["By their coarse meshes of k-points, the list's energies can be several meV off.", "The crystal lies 223 meV per atom above another structure of this formula, a measured one (COD 9016422) in space group Fm-3m.", "Spins are opposed in all of the Cr1–Cr2 pairs at 2.55 Å and in 2/3 of the Cr1–Cr1 pairs at 2.82 Å.", "This is the lowest state found from 21 collinear starts. The list's distances and energies, per Cr, are from rougher runs with fewer k-points, on one structure close to the final one. With the two compared states relaxed and with the full k-points, this state lies 255 meV per Cr below parallel spins. The list leaves out further states, from +27 up.", "In its magnetic order, a distortion strains the crystal by up to 2.6% and shifts atoms by up to 0.04 Å, which is averaged out in the structure that is given. Before that averaging, Cr2 has 6 N (2 at 2.06 and 4 at 2.09 Å).", "The ground state's bands, in r²SCAN, touch or overlap only slightly, and that functional can close a real gap."]}}